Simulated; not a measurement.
{"formula": "SiC", "crystal": "4H-SiC", "space_group": "P6_3mc", "property": "how much a point defect lowers the lattice thermal conductivity", "of": {"defect": "Mg on C's site", "site": "2a (0, 0, 0.1874)", "charge": 4, "unpaired_electrons": 0, "guest's_distance_from_that_site_in_r²SCAN_Å": 1.01, "masses_amu": {"Mg": 24.3, "C": 12.0}, "1e20_per_cm3_as_percent_of_the_atoms": 0.1}, "series": ["Defects on C's site in 4H-SiC, at a charge of +4, as scatterers of heat", "Mg on C's site in 4H-SiC, at each charge, as a scatterer of heat", "Mg on C's site in different crystals, at a charge of +4, as a scatterer of heat"], "method": {"programs": "VASP 6.6.1 for the forces, phono3py 4.13 for three-phonon scattering and the Boltzmann equation, FourPhonon 1.3 for four-phonon scattering, and our own scripts for the sum over the three lowest branches, isotope scattering (by Tamura's formula), relaxations, force constants and T-matrix", "steps": ["The defect's spin and starting structure were taken from a separate search of ours in VASP, among several structures. By that search's energies in r²SCAN, set against HSE06's band edges, this is its stable charge for Fermi levels from 0 to 0.79 eV above the valence-band top, in a gap of 3.14 eV.", "It was relaxed in r²SCAN in supercells of 72 and 256 sites, and from r²SCAN's structure in HSE06 and in PBEsol in 72, each at that method's own lattice constants, in a uniform background charge. Since one k-point can distort a defect in the small supercell, r²SCAN relaxed it there with 3 symmetric ones, and the force that one alone then leaves was taken out of the other two methods' relaxations. Its distances and stretching constants are given for the large supercell in r²SCAN, and for the small one in the other two.", "In each of those, force constants were calculated for the guest and its first neighbours, and for any far-moved or spin-bearing atoms and their neighbours, by moves of ±0.02 Å, with symmetry used for equivalent atoms. In r²SCAN's small supercell that was done for the nearest 21 atoms, out to about the second neighbours, and every method takes the outer ones' part from there. HSE06 and PBEsol take the change from the small supercell to the large one from r²SCAN. Further out, to about 8 Å, the change in the force constants comes from the defect's strain and the pure crystal's third-order constants.", "Each phonon's rate of scattering is the T-matrix's, which holds to all orders for one defect in an endless crystal (after Mingo and others, 2010). It's averaged over the defect's orientations, multiplied by the concentration, and added to the phonon's other rates. A rate that is given for a frequency is a weighted mean over the phonons within about 12% of it, each scaled to it as the fourth power (or within about 20% and as the square, for the pure crystal's). So near a sharp resonance it can be far from the rate at that very frequency. Mass and bonds interfere, so their separate parts don't add up to the whole. A resonance here is a frequency at which one scattering channel's phase shift rises through an odd multiple of π/2, where that channel scatters as strongly as it can. It may be sharp or very broad, and is counted only if the shift goes on by at least 0.1π before it falls back. The shifts are found with the crystal's spectrum smoothed over about 0.2% of its highest frequency, so a resonance that needs a sharper feature of that spectrum, such as a flat band's edge, isn't counted. In 200 tests on coarser grids of frequencies and wavevectors, 96% gave the same result within 3%. In the others the lowest resonance moved by up to 60%, or was found on only one grid.", "The pure crystal was relaxed in each method, at 0 K and with no thermal expansion. HSE06's was relaxed in r²SCAN with the hybrid's change in the forces and stress added, as found in a supercell of 72 atoms.", "Its harmonic force constants come from moving each atom by ±0.02 Å, in r²SCAN in a supercell of 256 atoms. HSE06's and PBEsol's are those, plus the method's own difference from r²SCAN in 72 atoms. Each supercell has one k-point, away from Γ, and a cutoff of 420 eV. The dipoles' long-range part has VASP's Born charges in PBEsol, and the electronic permittivity in r²SCAN from our DFT code. It's multiplied by 1.02 in HSE06 and 0.92 in PBEsol, as fitted to their distant force constants.", "Its third- and fourth-order constants were fitted to the forces in small, randomly shaken supercells, in r²SCAN and in PBEsol. HSE06 has no fit of its own. It takes r²SCAN's, with the third order multiplied by 1.03, the ratio of the two methods' cubic forces in one shaken supercell.", "The conductivity is the lattice's alone, with three-phonon, four-phonon and natural isotope scattering, and is a mean over directions unless one is named. Relaxation times were summed over a mesh of 3,703 wavevectors, except in the three lowest branches, which our own script summed over 6,000 distinct ones that crowd towards Γ. There the three- and four-phonon rates are interpolated, with the three-phonon ones near Γ calculated on meshes two and four times as fine. For longer waves than were calculated, both are taken to fall as the square of the frequency. What the full solution of the Boltzmann equation adds to the relaxation times' result was taken from a mesh of 1,125 wavevectors, and the tunnelling between branches was added."], "known_error": "This method missed our pass mark against measurements at 300 K. For 11 impurities that give few free carriers, r²SCAN's added thermal resistivity is typically off by a factor of 1.6, either way, where the mark was 1.5. The worst three are off by 2.5 to 3, and the conductivity itself typically by 22%. Of 21 pairs of their samples that differ clearly, 15 are in the right order. A twelfth impurity gave no result. It's much worse for dopants that give free carriers. For five in Si, 3C-SiC and GaN, the measured added resistivity is typically four times r²SCAN's, and can be far more, probably because the carriers' own scattering is left out. So these values aren't those of a crystal with that many free carriers. The change in the force constants is cut off beyond the nearest atoms, in every method alike. Against r²SCAN's own forces for a frozen sound wave, on ten dopants, that put the bonds' part of the scattering off by about 10% in the middle of the acoustic band, and by a typical factor of 1.5 (2.7 at worst) at the lowest frequencies tested, either way. Against published calculations of 12 defects, r²SCAN's added resistivity is within 40% for nine. For three shallow dopants it's about two to four times smaller than theirs, which we haven't explained."}, "results": {"r²SCAN": {"no_result": "Set in the endless crystal, the defect's force constants in r²SCAN leave one distortion unstable, though the supercell showed no clear instability. So it lies too near an instability for harmonic scattering rates."}, "HSE06": {"mean_conductivity_at_300_K_without_free_carriers_W_per_m_K": {"pure": 454, "1e17 per cm³": 449, "1e18 per cm³": 429, "1e19 per cm³": 327, "1e20 per cm³": 134, "1e21 per cm³": 35.5}, "defects_per_cm3_that_lower_it_by": {"a tenth": 2.2e+18, "half": 3.2e+19}, "with_1e20_defects_per_cm3": {"fall_at_300_K_percent": 71, "added_thermal_resistivity_at_300_K_m_K_per_kW": 5.3, "conductivity_at_300_K_with_part_of_the_scattering_W_per_m_K": {"the change of mass alone": 409, "the change of the bonds alone": 133}, "other_conductivities_W_per_m_K": {"across c, at 300 K": {"pure": 482, "with_defects": 133}, "along c, at 300 K": {"pure": 396, "with_defects": 135}, "at 200 K": {"pure": 973, "with_defects": 188}, "at 400 K": {"pure": 287, "with_defects": 107}, "at 600 K": {"pure": 165, "with_defects": 80.1}, "with boundaries that limit free paths to 20 nm, at 300 K": {"pure": 33.0, "with_defects": 22.0}, "with boundaries that limit free paths to 100 nm, at 300 K": {"pure": 98.2, "with_defects": 42.8}, "with boundaries that limit free paths to 1000 nm, at 300 K": {"pure": 251, "with_defects": 73.6}}, "below_which_half_of_the_heat_is_carried_by_relaxation_times_at_300_K": {"frequency_THz": {"pure": 5.1}, "free_path_nm": {"pure": 820}}, "mean_scattering_rates_of_phonons_at_300_K_per_ns": {"2 THz": {"by_the_defects": 4.5, "by_their_mass_alone": 0.014, "by_their_bonds_alone": 2.0, "in_the_pure_crystal": 1.8}, "3 THz": {"by_the_defects": 14, "by_their_mass_alone": 0.074, "by_their_bonds_alone": 170, "in_the_pure_crystal": 6.0}, "4 THz": {"by_the_defects": 14, "by_their_mass_alone": 0.25, "by_their_bonds_alone": 15, "in_the_pure_crystal": 5.9}, "6 THz": {"by_the_defects": 160, "by_their_mass_alone": 1.8, "by_their_bonds_alone": 130, "in_the_pure_crystal": 20}, "8 THz": {"by_the_defects": 190, "by_their_mass_alone": 8.9, "by_their_bonds_alone": 190, "in_the_pure_crystal": 30}, "12 THz": {"by_the_defects": 210, "by_their_mass_alone": 8.1, "by_their_bonds_alone": 220, "in_the_pure_crystal": 91}}}, "lowest_resonance": {"frequency_THz": 0.99}, "the_guest's_neighbours": [{"to": "1 C", "distance_Å": 2.13, "stretching_constant_eV_per_Å2": 5.2}, {"to": "1 Si", "distance_Å": 2.35, "stretching_constant_eV_per_Å2": 9.9}, {"to": "2 Si", "distance_Å": 2.45, "stretching_constant_eV_per_Å2": 7.5}, {"to": "1 Si", "distance_Å": 2.89, "stretching_constant_eV_per_Å2": 1.8}], "C's_neighbours_in_the_pure_crystal": [{"to": "4 Si", "distance_Å": 1.88, "stretching_constant_eV_per_Å2": 10.6}], "principal_stiffnesses_against_moving_that_atom_alone_eV_per_Å2": {"Mg": [2.4, 7.0, 17.8], "C in the pure crystal": [26.1, 26.1, 26.2]}}, "PBEsol": {"mean_conductivity_at_300_K_without_free_carriers_W_per_m_K": {"pure": 415, "1e17 per cm³": 412, "1e18 per cm³": 394, "1e19 per cm³": 302, "1e20 per cm³": 126, "1e21 per cm³": 31.6}, "defects_per_cm3_that_lower_it_by": {"a tenth": 2.4e+18, "half": 3.4e+19}, "with_1e20_defects_per_cm3": {"fall_at_300_K_percent": 70, "added_thermal_resistivity_at_300_K_m_K_per_kW": 5.5, "conductivity_at_300_K_with_part_of_the_scattering_W_per_m_K": {"the change of mass alone": 375, "the change of the bonds alone": 127}, "other_conductivities_W_per_m_K": {"across c, at 300 K": {"pure": 440, "with_defects": 125}, "along c, at 300 K": {"pure": 363, "with_defects": 128}, "at 200 K": {"pure": 888, "with_defects": 175}, "at 400 K": {"pure": 262, "with_defects": 101}, "at 600 K": {"pure": 151, "with_defects": 74.8}, "with boundaries that limit free paths to 20 nm, at 300 K": {"pure": 31.6, "with_defects": 21.0}, "with boundaries that limit free paths to 100 nm, at 300 K": {"pure": 92.0, "with_defects": 40.7}, "with boundaries that limit free paths to 1000 nm, at 300 K": {"pure": 230, "with_defects": 70.2}}, "below_which_half_of_the_heat_is_carried_by_relaxation_times_at_300_K": {"frequency_THz": {"pure": 4.9}, "free_path_nm": {"pure": 850}}, "mean_scattering_rates_of_phonons_at_300_K_per_ns": {"2 THz": {"by_the_defects": 66, "by_their_mass_alone": 0.016, "by_their_bonds_alone": 4.2, "in_the_pure_crystal": 2.2}, "3 THz": {"by_the_defects": 7.9, "by_their_mass_alone": 0.086, "by_their_bonds_alone": 21, "in_the_pure_crystal": 6.0}, "4 THz": {"by_the_defects": 17, "by_their_mass_alone": 0.3, "by_their_bonds_alone": 15, "in_the_pure_crystal": 5.8}, "6 THz": {"by_the_defects": 140, "by_their_mass_alone": 2.2, "by_their_bonds_alone": 140, "in_the_pure_crystal": 23}, "8 THz": {"by_the_defects": 190, "by_their_mass_alone": 11, "by_their_bonds_alone": 190, "in_the_pure_crystal": 35}, "12 THz": {"by_the_defects": 200, "by_their_mass_alone": 7.1, "by_their_bonds_alone": 220, "in_the_pure_crystal": 100}}}, "lowest_resonance": {"frequency_THz": 0.26}, "the_guest's_neighbours": [{"to": "1 C", "distance_Å": 2.16, "stretching_constant_eV_per_Å2": 4.3}, {"to": "1 Si", "distance_Å": 2.35, "stretching_constant_eV_per_Å2": 9.7}, {"to": "2 Si", "distance_Å": 2.46, "stretching_constant_eV_per_Å2": 7.1}, {"to": "1 Si", "distance_Å": 2.86, "stretching_constant_eV_per_Å2": 1.9}], "C's_neighbours_in_the_pure_crystal": [{"to": "4 Si", "distance_Å": 1.89, "stretching_constant_eV_per_Å2": 10.2}], "principal_stiffnesses_against_moving_that_atom_alone_eV_per_Å2": {"Mg": [2.1, 6.5, 16.4], "C in the pure crystal": [24.3, 24.3, 24.3]}}}, "agreement": "At 300 K, 1e20 of these defects per cm³ lower the mean conductivity by 71% in HSE06 and 70% in PBEsol. So the methods agree closely on the added resistivity, whose largest value is 1.04 times the smallest. Beside that of the C that it replaces, the guest's mean stiffness is 65% lower in HSE06 and 66% lower in PBEsol. In HSE06 and PBEsol the change of the bonds alone scatters more than that of mass. The lowest resonance is at 0.99 THz in HSE06 and 0.26 THz in PBEsol.", "structure": {"host": {"cell_in_Å": {"r²SCAN": {"a": 3.076, "c": 10.071}, "HSE06": {"a": 3.069, "c": 10.048}, "PBEsol": {"a": 3.079, "c": 10.08}}, "sites_in_r²SCAN": [["Si", "2a", 0.0, 0.0, 0.0], ["Si", "2b", 0.3333, 0.6667, 0.25], ["C", "2a", 0.0, 0.0, 0.1874], ["C", "2b", 0.3333, 0.6667, 0.4381]], "starting_structure": "a calculated one from the Alexandria database"}, "the_guest's_place_in_r²SCAN_as_fractions_of_the_cell": [0.259, 0.13, 0.114], "nearby_atoms_in_r²SCAN_in_Å_from_the_guest_with_x_along_a_and_y_in_the_plane_of_a_and_b": [["Mg", 0.0, 0.0, 0.0], ["C", 0.95, 0.55, -1.84], ["Si", -0.65, -0.37, -2.25], ["Si", -0.67, 1.76, 1.58], ["Si", 1.19, -1.46, 1.58], ["C", 2.42, -0.35, 0.72], ["C", 0.91, 2.27, 0.72], ["Si", 2.52, -0.38, -1.21], ["Si", 0.93, 2.37, -1.21], ["C", -2.16, 0.57, -1.83], ["C", -0.59, -2.15, -1.83], ["Si", -2.19, -1.26, 1.42], ["Si", 2.48, 1.43, 1.4], ["C", -2.17, 2.34, 0.73], ["C", 0.94, -3.05, 0.73]]}, "notes": {"on all the methods": ["These values are for this defect alone, spread at random, with no clusters or precipitates. The higher concentrations may be far more than the crystal can dissolve.", "A charged defect comes with free carriers or with other defects that balance its charge, and their own scattering is left out, as is any heat that carriers conduct. For a shallow dopant, the free carriers can scatter more than the dopant does.", "The charge's pull on the ions is included only within the supercell. In 16 tests in r²SCAN, carrying it on to 11 Å by Coulomb's law typically raised the added resistivity by about 10% (from −4 to +21%), so it's probably a little low here, unless other charges screen that pull. The rates at the lowest frequencies typically rose by half, and at most nearly threefold, while some others fell. In 56 more tests it moved the lowest resonance by over 10% in about a tenth, and at most by a factor of two.", "In r²SCAN the guest has moved 1.0 Å off the site of the C that it replaces, so it isn't a plain substitution, and is more like an interstitial beside a vacancy.", "Spin–orbit coupling is left out.", "In HSE06, the added resistivity at 1e20 per cm³ changes by 3.8% without the finest mesh of wavevectors, by relaxation times, and by 2.2% if the second neighbours' own force constants come from the strain alone.", "In the small supercell, one k-point leaves a force of up to 0.26 eV/Å in r²SCAN on the structure that was relaxed with several. So the defect feels its periodic images strongly there, and the other methods' differences from r²SCAN are less sure.", "The pure crystal's own force constants and scattering rates were calculated once beforehand, in 392 core-hours, which the runs below leave out.", "VASP prints its BRMIX warning once in a charged cell's first, rough run, since that starts from neutral atoms' density. That one is harmless."], "on HSE06": ["The guest is held so loosely that it would move by 0.47 Å (root mean square) along its softest direction at 300 K, against 0.04 Å in the pure crystal. Harmonic force constants describe that poorly, so these values are rough."], "on PBEsol": ["The guest is held so loosely that it would move by 1.74 Å (root mean square) along its softest direction at 300 K, against 0.05 Å in the pure crystal. Harmonic force constants describe that poorly, so these values are rough."]}, "run_times": ["r²SCAN relaxation in VASP, 6 runs (72 to 256 atoms): 127 to 1,689 s each on 32 vCPUs (AMD EPYC, Intel Xeon).", "r²SCAN relaxation in VASP (72 atoms): 66 s on 16 vCPUs (Intel Xeon).", "r²SCAN force constants in VASP, 2 runs (72 atoms): 316 to 1,879 s each on 16 vCPUs (AMD EPYC, Intel Xeon).", "the change in the force constants, and the supercell's stability, 8 runs: 1 to 3 s each on 4 vCPUs (AMD EPYC).", "r²SCAN force constants in VASP, 10 runs (256 atoms): 1,231 to 3,128 s each on 32 vCPUs (AMD EPYC, Intel Xeon).", "the change in the force constants, matched between the supercells, 3 runs: 2 to 3 s each on 4 vCPUs (AMD EPYC).", "the T-matrix, and the Boltzmann equation in phono3py, with no result: 21 s on 16 vCPUs (Intel Xeon).", "HSE06 relaxation in VASP (72 atoms): 377 s on 16 vCPUs (AMD EPYC).", "HSE06 force constants in VASP, 2 runs (72 atoms): 1,955 to 2,333 s each on 16 vCPUs (AMD EPYC).", "the T-matrix, and the Boltzmann equation in phono3py, 2 runs: 250 to 260 s each on 16 vCPUs (Intel Xeon).", "the scattering's phase shifts, for any resonances, 2 runs: 66 to 86 s each on 16 vCPUs (AMD EPYC, Intel Xeon).", "PBEsol relaxation in VASP (72 atoms): 144 s on 16 vCPUs (AMD EPYC).", "PBEsol force constants in VASP (72 atoms): 1,034 s on 16 vCPUs (AMD EPYC)."]}